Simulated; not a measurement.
{"formula": "Ba2SiS", "space_group": "Cmcm", "property": "optical response and colour of a metal", "method": {"name": "r²SCAN+rVV10", "program": "dft", "known_error": "In our tests on 21 metals, its reflectance near 633 nm missed the measured one by 4 percentage points in the median, but by 19 to 28 in copper, TiN and AuAl₂, and in an earlier test by 38 in VN."}, "notes": ["The spectrum is that of independent particles, without local fields or spin–orbit coupling. The free electrons' damping isn't calculated, but taken as 0.1 eV. The transitions between bands are smeared by 0.1 eV, and their lifetimes, which would smooth peaks and dips, are left out.", "A reflectance is a flat surface's at normal incidence, and the colour is that of its mirror reflection in daylight. They and ε are means over polarisations. The film is free-standing and has that mean ε, and the sunlight is AM1.5G. The sphere is far smaller than the wavelength, and a value for a range is a mean over photon energy.", "The lowest plasmon is taken as the first energy at which ε₁ rises through zero with an ε₂ under 2, or under 5 if that zero is sharp. The strongest peak of energy loss can lie far higher. Over 8 eV ε₁ often grazes zero, so the plasmon can be many eV wide, and another zero could have counted. Its energy hasn't been tested against measurement."], "structure": {"cell": {"a": 4.8, "b": 25.446, "c": 4.262}, "sites": [["Ba", "4c", 0, 0.0662, 0.25], ["Ba", "4c", 0, 0.313, 0.25], ["Si", "4c", 0, 0.4729, 0.25], ["S", "4c", 0, 0.1905, 0.25]], "relaxed_in": "r²SCAN+rVV10", "starting_structure": "a calculated one from the Alexandria database"}, "values": {"unscreened_plasma_energy_of_free_electrons_eV": 1.61, "least_unscreened_plasma_energy_over_polarisations_eV": 0.57, "polarisation_of_plasmon_and_onset": "along c", "lowest_plasmon_eV": 10.87, "interband_onset_eV": null, "reflectance_percent": {"450 nm": 31, "550 nm": 28, "633 nm": 27, "650 nm": 28}, "permittivity_at_633_nm": {"ε1": 6.2, "ε2": 4.4}, "interband_ε2": {"0.5 eV": 2.7, "0.75 eV": 6.6, "1 eV": 8.4, "1.25 eV": 4.2, "1.5 eV": 4.7, "2 eV": 4.4, "3 eV": 5.8, "5 eV": 5.7}, "colour_CIELAB": {"L*": 60, "a*": 1, "b*": -3, "C*": 3}, "sunlight_absorbed_by_an_opaque_piece_percent": 71, "daylight_through_a_10_nm_film_percent": 56, "width_of_hyperbolic_range_eV": 0.2, "absorption_of_a_small_sphere_in_water_um2_per_um3": {"400 to 700 nm": 13, "700 to 1350 nm": 5.9}, "mean_interband_ε2_from_800_to_2500_nm": 5.6}, "ground_state": {"method": "r²SCAN+rVV10", "program": "dft", "energy_above_hull_meV_per_atom": 46, "magnetic_order": "none"}, "notes_on_the_results": {"notes": ["The free electrons' plasma energy is 1.61 eV (1.4 along a, 0.6 along b and 2.4 along c). The plasmon is given for light polarised along c, where the crystal conducts best. That polarisation's ε₁ first rises through zero at 0.60 eV, but with an ε₂ of 5.0 that is too damped to count as a plasmon. With such a loss a zero counts only if its width is under a fifth of its energy, and this one's width is 0.15 eV, which depends on the assumed damping. The lowest zero that is sharp, or has little loss, is the plasmon at 10.87 eV.", "Up to 8 eV, the mean ε₂ of the transitions between bands has local peaks of 8.6 at 0.9 eV, 5.9 at 1.7 eV, 7.7 at 2.7 eV and 5.9 at 6.7 eV. For light polarised along c, the ε₂ of the transitions between bands is already over 1 at 0.3 eV, the lowest energy that is looked at, so no onset is given. A clear window, in which it stays under 1 just above the plasmon, is looked for only where the plasmon lies under 5 eV.", "At 633 nm, by axis, ε is 4.6 + 3.8i along a, 11 + 2.3i along b and 3.0 + 7.2i along c. Depending on the polarisation, it reflects 21% along a, 30% along b and 31% along c, a contrast of 10 points.", "Between 0.5 and 5 eV, a small sphere of it in water absorbs with its most prominent peak at 1.16 eV, where its cross-section for each volume is 7.8 μm² per μm³ and ε is 1.6 + 8.1i for the polarisation that absorbs most. By 5 eV that cross-section has risen further, to 52. The sphere's plasmon needs ε₁ near −3.5 and a small ε₂.", "From 0.3 eV, the lowest energy that is looked at, to 0.50 eV the crystal is hyperbolic: ε₁ is negative for one polarisation and positive for another, and in both larger in size than ε₂. The loss matters least at 0.43 eV, where ε is 6.7 + 3.8i along a, 6.6 + 3.8i along b and −15 + 8.9i along c. Its upper end is set by the negative ε₁, and just beyond it ε is −6.2 + 6.4i along c."]}, "run_times": {"this_property": ["r²SCAN+rVV10 single point with independent-particle optics (8 atoms, 224 k-points, 112-point k-mesh for the optics, 121 bands, k·p interpolation between the k-points): 82 s on 4 vCPUs (AMD EPYC)."]}}